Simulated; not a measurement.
{"material": "amorphous Zr₅₀Nb₂₉Ta₂₁", "nominal_atomic_percent": {"Nb": 29.0, "Ta": 21.0, "Zr": 50.0}, "how_its_cells_were_made": "The learned potential PET-MAD-S 1.6 cooled 6 melts of about 100 atoms (starting temperature 2100 to 2500 K) at 16 to 60 K/ps, with its pressure corrected to DFT's, to 45% of their starting temperature, and then to 300 K in a few ps. VASP, in r²SCAN at one k-point, without spin, then relaxed each glass's atoms and volume at 0 K. So fast a quench leaves more disorder than a real glass has, and the composition may really crystallise or unmix.", "cells": 5, "density": {"method": "The volume that VASP's r²SCAN gave after the learned potential's quench.", "known_error": "Against 31 measured amorphous metals it was 3% high on average, and its root-mean-square error in a change was 9%.", "g_per_cm3": 8.82}, "resistivity": {"method": "Calculated by the Kubo–Greenwood formula, in r²SCAN without spin, by our plane-wave PAW DFT code, at 500 eV on a shifted 3×3×3 mesh. The formula's delta function is broadened to a half-width of 0.1 eV at 1/e of its height. The cells' conductivities are averaged over the axes and then over the cells. The structure is VASP's relaxed one, with no thermal motion, so the temperature enters only by the Fermi function. Spin–orbit coupling, localisation beyond the cell, and a real sample's impurities, voids and surfaces are left out.", "known_error": "It narrowly missed our bar on 93 measured amorphous metals with under 40% of Mn, Fe and Co. It was about 10% low on average, and the root-mean-square error of the logarithm was 26% (32% among films), against 53% for one constant. By a split made afterwards, the 71 that are based on transition metals give 21% against 28%, with 83% of clearly different pairs in the right order, where our bar is 85%. All ten that measure over 300 µΩ cm came out at 0.4 to 0.7 of that. Only one of the 93 held nitrogen, and none was a boride or phosphide of an early transition metal.", "numerical_tests": "In tests on other cells, a 4×4×4 mesh moved seven resistivities by −2 to +7%. In PBEsol, 200 atoms moved three glasses' by about 1%, and raised a better conductor's by 19%. Our own sum on VASP's matrix elements agreed within 3% in three cells, in r²SCAN and PBEsol.", "cautions": ["Some of these results are doubtful; see the notes after them."], "at_300_k_microohm_cm": 131.0, "its_standard_error_over_the_cells": 3.0, "by_cell_microohm_cm": {"1": 134.0, "2": 126.0, "3": 124.0, "4": 136.0, "5": 138.0}, "at_other_broadenings_microohm_cm": {"0.05 eV": 135.0, "0.2 eV": 127.0, "0.4 eV": 123.0}, "notes_on_the_results": {"cautions": ["In cell 1, Bragg reflections are stronger than in most of our glasses, and such partial order can lower the resistivity.", "In cell 4, the program found no broadening at which the conductivity is level at 300 K.", "Among the checked alloys that were calculated at 100 to 200 µΩ cm, one constant did as well as this method (22%), so a small difference from another such alloy may not be real."]}}, "thermal_conductivity": {"method": "The electrons' part is from the same Kubo–Greenwood sums, in r²SCAN without spin, by our plane-wave PAW DFT code. The vibrations' part is by the harmonic theory of Allen and Feldman, in r²SCAN without spin, by our plane-wave PAW DFT code. That relaxed the atoms of cells 1 and 2 again, and found the force constants by perturbation theory, at 500 eV and Γ with the levels smeared by 0.2 eV. They were interpolated to 4×4×4 wavevectors, and the theory's delta function was given a standard deviation of 0.43 meV. The structure is frozen at every temperature. Anharmonicity and the long free paths of sound waves are left out.", "known_error": "It failed our check on 17 totals from laboratories, with a root-mean-square error of the logarithm of 44%, against 42% for a guess from one resistivity for all. Without one paper's three Fe–Sn films, whose values are indirect, those are 27 and 39%. By a split made afterwards, the seven non-magnetic ones, all bulk glasses of Zr or Pd, give 9 and 15%, but are too few to judge by. The electrons' part has the resistivity's error. In five non-magnetic glasses the vibrations' part was 0.4 to 0.8 of what the measured total leaves after the Wiedemann–Franz law. Only room temperature was compared.", "cautions": ["Some of these results are doubtful; see the notes after them."], "total_at_300_k_w_per_m_k": 6.26, "electrons_part_at_300_k_w_per_m_k": 5.7, "their_lorenz_number_v2_per_k2": 2.49e-08, "vibrations_part_at_300_k_w_per_m_k": 0.57, "total_by_temperature_w_per_m_k": {"100 K": 2.33, "150 K": 3.33, "200 K": 4.31, "250 K": 5.28, "300 K": 6.26, "400 K": 8.22, "500 K": 10.2, "600 K": 12.2}, "notes_on_the_results": {"cautions": ["In cell 1, some interpolated modes away from Γ are imaginary, and are left out."]}}, "thermopower": {"method": "The same Kubo–Greenwood sums, in r²SCAN without spin, by our plane-wave PAW DFT code.", "known_error": "It isn't converged in the mesh or the broadening, and halving or doubling that flipped its sign in about a third of 270 alloys. In three papers' nine glasses, eight of them based on Ca or Ga, its sign was right, and its root-mean-square error was 4 µV/K, against 6 for guessing zero. It didn't follow their changes with composition.", "at_300_k_microvolt_per_k": 3.0, "its_standard_error_over_the_cells": 1.0, "at_other_broadenings_microvolt_per_k": {"0.05 eV": 3.3, "0.2 eV": 2.6}}, "density_of_states": {"method": "Our sums over the same levels, in r²SCAN without spin, by our plane-wave PAW DFT code, each broadened by exp(−x²/s²) with s = 0.15 eV, and counting both spins.", "known_error": "It wasn't checked against measurements. A measured Sommerfeld coefficient is larger than the bare one, by the electrons' coupling to vibrations and spins.", "at_the_fermi_level_per_ev_and_atom": 1.1, "bare_sommerfeld_coefficient_mj_per_k2_and_mole_of_atoms": 2.5, "by_depth_below_the_fermi_level_per_ev_and_atom": {"0.5 eV": 1.34, "1 eV": 1.48, "1.5 eV": 1.31, "2 eV": 0.96, "2.5 eV": 0.92, "3 eV": 1.15, "3.5 eV": 0.55, "4 eV": 0.26, "4.5 eV": 0.16, "5 eV": 0.12, "5.5 eV": 0.09, "6 eV": 0.06, "6.5 eV": 0.03, "7 eV": 0.0, "7.5 eV": 0.0, "8 eV": 0.0}}, "thermodynamics": {"method": "Our harmonic sums over the modes of cells 1 and 2, in r²SCAN without spin, by our plane-wave PAW DFT code, at constant volume and with no part for electrons or spins.", "known_error": "They weren't checked against measurements. They leave out anharmonicity, expansion, the glass transition and the configurational entropy.", "heat_capacity_j_per_g_k": {"100 K": 0.167, "150 K": 0.196, "200 K": 0.208, "250 K": 0.214, "300 K": 0.217, "400 K": 0.221, "500 K": 0.222, "600 K": 0.223}, "vibrational_entropy_at_300_k_j_per_k_and_mole_of_atoms": 39.8, "zero_point_energy_mev_per_atom": 24.1}, "notes_on_the_results": {"remarks": ["3 of the 6 melts showed Bragg peaks at first, and ended amorphous only when cooled again, faster.", "One melt gave no relaxation. The relaxation stalled."]}, "run_times": ["r²SCAN ground state and Kubo–Greenwood sums in our DFT code, 5 runs (100 atoms): 413 to 458 s each on 16 vCPUs (AMD EPYC).", "r²SCAN relaxation, perturbation theory and Allen–Feldman sums in our DFT code, 2 runs (100 atoms): 3,432 to 3,843 s each on 16 vCPUs (AMD EPYC)."]}